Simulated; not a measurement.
{"formula": "Al2Mo3O12", "space_group": "Pbcn", "property": "point defect", "of": {"defect": "interstitial Al"}, "method": {"name": "HSE06 supercell at one k-point, with the atoms held where r²SCAN left them after a search in PBEsol, and corrected for its size", "program": "VASP 6.6.1, with our DFT code for the band gap and the permittivities, and pydefect 0.10.1 for the correction", "known_error": "This sort of defect wasn't checked systematically, but donors' levels deeper than 0.1 eV were 0.3 eV from measured ones on average, and anion vacancies' 0.5 eV."}, "notes": ["Charges from +3 to −1 were calculated, in a supercell of 68 atoms whose images lie 9.0 Å apart. There, at one mean-value k-point, away from Γ, VASP relaxed 15 defect structures with PBEsol, and then, with r²SCAN, the best at each charge that the defect held. A relaxation stops, often at its first step in the second functional, once it is predicted to gain under 4 meV more in the first or 8 meV in the second, and that gain is counted. One that runs out of steps may have up to 50 meV left. The size correction (after Kumagai and Oba) uses a static permittivity of 6.3 to 6.7 by axis.", "Each charge's spin was chosen in PBEsol, at a k-point that splits degenerate levels, so a higher one may be the true one. Only its likeliest places were calculated, so a lower one may have been missed. Only the nearest neighbours are listed, so longer bonds may be left out.", "In such a compound of Mo, HSE06's gap may be too wide as well as too narrow, and the levels' depths err with it.", "The remaining notes are on the crystal's structure and ground state.", "In a wide-gap oxide of Ti, V, Nb, Ta, Mo or W, the gap in r²SCAN is typically 0 to 15% below the measured edge of absorption, by our tests."], "caution": "Some of these results are doubtful; see the notes after them.", "values": {"host_band_gap_eV": 5.28, "stable_charges": null, "transition_levels": [{"charges": "+3/+2", "above_valence_band_eV": 1.96, "below_conduction_band_eV": 3.33}, {"charges": "+2/0", "above_valence_band_eV": null, "below_conduction_band_eV": null}]}, "structure": {"cell": {"a": 12.541, "b": 9.048, "c": 9.13}, "sites": [["Al", "8d", 0.1195, 0.2502, 0.0356], ["Mo", "4c", 0, 0.5242, 0.25], ["Mo", "8d", 0.1452, 0.1019, 0.3799], ["O", "8d", 0.0208, 0.1796, 0.4239], ["O", "8d", 0.0628, 0.3652, 0.8825], ["O", "8d", 0.0965, 0.4102, 0.1667], ["O", "8d", 0.1401, 0.0906, 0.9069], ["O", "8d", 0.1722, 0.1365, 0.1935], ["O", "8d", 0.2439, 0.1802, 0.4929]], "relaxed_in": "r²SCAN", "starting_structure": "a calculated one from the Materials Project"}, "ground_state": {"method": "r²SCAN", "program": "our DFT code", "energy_above_hull_meV_per_atom": 0, "magnetic_order": "none"}, "notes_on_the_results": {"notes": ["VASP then ran HSE06 on four of the defect's structures and on the perfect cell, with the atoms held. Those are the states that were stable in r²SCAN or might become so, and the hybrid hasn't tested any other charge. The valence-band top is the perfect cell's highest level, moved by r²SCAN's step from its k-point to the true top, and the gap of 5.3 eV is HSE06's by our DFT code.", "At a charge of +1 it was run only without spin, between two states that have spin. So a lower state there may have been missed, and the level that skips it isn't settled.", "As the Fermi level rises through the gap, the defect's charge seems to go from +3 to +2, then 0. (+3/+2) lies 1.96 eV above the valence-band top and 3.33 eV below the conduction-band bottom. (+2/0) isn't settled, and came out 3.73 eV above the valence-band top and 1.55 eV below the conduction-band bottom. It takes more than one electron at once (negative U), and there the charge +1 lies 0.26 eV higher. No negative state was found to be stable in the gap.", "Counting from the valence-band top, the study from r²SCAN's energies, in the same gap, has (+3/+2) at 1.94 eV; (+2/0) at 3.84 eV.", "At a charge of +3, it has 4 O at 1.77 to 1.81 Å. At a charge of +2, with one unpaired electron and 91% of the atoms' spin on one Mo, it has 5 O at 1.81 to 2.08 Å. At a charge of 0, with one unpaired electron and 88% of the atoms' spin on three Mo, it has 4 O at 1.77 to 1.81 Å.", "At a charge of +1, HSE06 leaves a force of 0.9 eV/Å, net of any in the perfect cell, on an atom of a localised state that misses being stable by 0.26 eV, so that state might gain up to some tenths of an eV by relaxing."]}, "run_times": {"this_property": ["Our DFT code, r²SCAN single point (68 atoms, 8 k-points): 30 s on 4 vCPUs (Intel Xeon).", "Our DFT code, HSE06 single point with band energies (68 atoms, 4 k-points, bands at 2 k-points): 4.0 min on 32 vCPUs (AMD EPYC).", "Our DFT code, r²SCAN single point with band energies (68 atoms, 24 k-points, bands at 4 k-points): 24 s on 16 vCPUs (AMD EPYC).", "Our DFT code, r²SCAN DFPT Γ-point phonons, permittivity and Born charges with their ground state (68 atoms, 8 k-points, further k-points of its own for the field's response): 5.5 min on 16 vCPUs (AMD EPYC).", "pydefect, finite-size charge corrections, 19 runs: 2 to 5 s each on 4 vCPUs, summing to 52 s.", "Its runs, timed or not, include those on the perfect crystal, and the semilocal search for the defect's structures."]}}